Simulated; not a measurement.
{"material": "amorphous SiO₂/largely crystalline HfO₂ with an oxide layer of Po, at 3.6×10¹⁴ cations/cm²", "family": "thinner and thicker dipole layers between amorphous silica and largely crystalline hafnia", "design": {"dopant": "Po", "codopant": null, "share": 50, "cations": 4}, "added_cations_1e14_per_cm2": {"Po": 3.63}, "method": "Learned potentials made this structure. NEP89 quenched the two films, and PET-MAD relaxed them, and then, with every mass set to 25 u, melted the middle of the stack at 5000 K, held it at 3200 K for 4.5 ps, cooled it to 1400 K in 9 ps and then to 100 K, and relaxed it. r²SCAN at 500 eV (PAW, Γ point, dipole correction) then relaxed it for up to 12 steps, towards 0.12 eV/Å. Atoms tagged 0 stayed where the potentials put them, and those tagged 2 moved as one body. The undoped stacks' and crystalline oxides' values were calculated beforehand in the DFT code, with the same PAW files. A threshold shift is the vacuum step of a blank, which is the same stack with a layer of HfO₂, less this stack's. The blank's layer has as many cations as this one. What HSE06 adds to the blank is taken from a blank with eight. No cell was tested for whether bonds still join the silica to the hafnia.", "check_against_measurements": "At this dose the method failed its check. With La, Al and Y, mean shifts from the blank were 0.165 V off, where predicting no shift gives 0.166, though the three came out in the measured order. From the stack with no layer, which wasn't the check's zero, they were 0.05 V off. The measured values were interpolated or scaled from other doses, and the other elements and quantities are unchecked at this one. No measured shift was compared for Po.", "limits": "There is no silicon channel, gate metal or fixed charge, and the layer was put at the interface by hand. The potentials have no explicit long-range electrostatics. PET-MAD's energies favour large dipoles more than r²SCAN's do, so it probably exaggerates differences between layers. The slab's free faces can set its gap. The melt's height is fixed by an assumed volume for each oxide, which the added thickness mostly repeats.", "note": "This is one small glass. Its step scatters from glass to glass by 0.6 to 1.2 V, depending on the layer, so only the mean of many is a prediction. A state's shares are as the DFT code divides it among the atoms, and another division would give other shares.", "zero_of_the_shifts": "The blank only adds HfO₂ to HfO₂, which should shift nothing, yet its vacuum step lies 0.21 ± 0.05 V from that of the stack with no layer, for an unknown cause. So the zero of these shifts is unsure by about that much, and those from the blank were mostly more negative than the measured ones.", "threshold_shift_of_all_cells_V": {"mean": -0.795, "standard_error": 0.072, "cells": 125, "mean_from_the_stack_with_no_layer": -0.567}, "r2SCAN": {"vacuum_step_hafnia_less_silica_eV": -1.045, "slab_gap_eV": 3.506, "highest_filled_state_shares": {"Si": 0.0, "O": 0.95, "Hf": 0.04, "Po": 0.01}, "lowest_empty_state_shares": {"Si": 0.0, "O": 0.47, "Hf": 0.09, "Po": 0.44}, "threshold_shift_V": -0.611, "largest_force_left_eV_per_angstrom": 0.086, "dopants": {"Po": {"effective_coordination_number": 3.99, "oxygen_bond_angstrom": 2.085, "share_of_its_oxygens_on_Si": 0.18, "share_of_its_oxygens_on_Hf": 0.82}}, "Si_O_Si_bridges": 46, "oxygens_on_one_Si": 4, "O_O_bonds": 0}, "structure_from_the_learned_potentials": {"cell_angstrom": [10.5, 10.5, 28.0], "elements": "Si O O Si O O Si O O O O O O O O O O O Si Si O Si O O O O Si Si O O Si O O Si Si O Si O Si Si O O O O Si Si O O O O O O O Si Si O O O Si Si Si O O Si O O O Si O O O Si O O O O Hf O O O O Hf O O O O Hf O O O O O O Hf O Hf O O Hf O O O O Hf Hf Hf Hf Hf O Hf Hf Hf Hf O Hf Hf Hf O Hf O O O O Hf O Hf O O O O O O O O O O Hf O O Hf O Hf O O O O O O Po O Po O Po O O Po", "tags": "001001101000110110010000100110111011001001111000011011011100100101110101111211211112112222121222212212221121211121221122111221112212122211222112111111111111", "positions_angstrom": [[9.808, 4.388, 6.012], [6.827, 3.411, 7.806], [9.804, 7.14, 12.244], [0.954, 9.727, 6.46], [6.502, 7.398, 5.464], [4.905, 6.692, 9.876], [2.966, 4.478, 9.171], [2.878, 5.903, 8.368], [8.64, 7.542, 9.8], [0.759, 0.532, 5.474], [5.803, 4.938, 6.016], [9.678, 7.114, 7.468], [6.425, 5.257, 14.895], [4.285, 0.991, 11.554], [9.866, 4.404, 7.627], [3.106, 8.401, 9.168], [8.611, 1.818, 11.798], [4.779, 7.23, 7.301], [6.358, 0.833, 6.448], [8.388, 0.378, 11.12], [8.28, 4.0, 5.618], [10.03, 7.358, 5.905], [0.396, 3.266, 5.52], [7.738, 0.859, 7.347], [6.377, 4.417, 10.136], [0.888, 8.255, 5.779], [6.811, 3.658, 6.21], [9.997, 7.112, 10.65], [2.472, 9.768, 11.294], [4.859, 0.7, 7.164], [10.48, 4.346, 9.128], [3.046, 7.183, 11.548], [5.968, 2.812, 12.167], [3.263, 0.778, 7.598], [5.816, 3.388, 9.033], [3.325, 4.744, 10.746], [3.914, 7.117, 8.644], [10.159, 9.804, 7.482], [5.769, 1.498, 11.218], [6.037, 6.415, 6.659], [4.265, 3.652, 8.625], [0.024, 3.308, 12.633], [5.885, 1.91, 9.667], [1.519, 3.789, 9.026], [4.195, 6.046, 11.198], [0.844, 1.93, 6.325], [7.196, 6.24, 7.818], [6.655, 10.052, 5.467], [10.175, 5.834, 5.338], [1.791, 1.768, 11.493], [0.008, 5.743, 9.944], [2.39, 1.992, 6.888], [0.754, 8.138, 10.356], [2.863, 0.784, 10.816], [7.415, 8.677, 5.861], [9.029, 9.654, 11.926], [9.57, 3.419, 10.09], [3.063, 0.917, 9.218], [9.21, 0.554, 7.994], [8.287, 7.394, 8.236], [1.054, 2.051, 12.955], [6.299, 2.237, 5.603], [8.869, 8.301, 5.217], [2.331, 8.313, 10.595], [10.222, 1.77, 7.524], [8.051, 4.389, 12.142], [6.764, 0.226, 11.346], [6.456, 4.313, 11.752], [7.6, 8.695, 7.503], [8.933, 0.392, 9.585], [2.43, 9.941, 7.128], [9.218, 3.299, 11.675], [9.895, 5.538, 18.922], [5.858, 10.184, 15.099], [6.369, 5.589, 19.208], [6.288, 9.08, 22.772], [2.782, 3.395, 15.695], [6.221, 7.98, 18.424], [2.79, 9.083, 22.774], [4.597, 10.255, 17.39], [8.357, 7.992, 16.927], [6.229, 3.858, 16.516], [6.072, 2.655, 18.246], [4.534, 6.677, 20.77], [0.851, 3.635, 16.685], [4.949, 5.316, 17.102], [4.533, 2.679, 22.346], [9.786, 6.641, 22.731], [1.036, 9.402, 20.961], [2.786, 3.828, 22.783], [2.845, 8.085, 18.928], [6.284, 1.386, 22.717], [8.055, 0.038, 17.115], [2.787, 0.017, 21.24], [1.029, 1.431, 20.761], [6.288, 0.018, 21.244], [4.532, 1.427, 20.76], [4.0, 7.649, 16.744], [9.788, 0.021, 21.247], [9.788, 9.085, 22.778], [9.764, 8.078, 18.985], [4.537, 9.4, 20.955], [8.037, 1.43, 20.764], [4.538, 7.933, 22.35], [6.409, 9.371, 16.898], [7.937, 1.547, 18.513], [1.034, 2.679, 22.351], [1.159, 6.93, 18.755], [6.281, 3.828, 22.773], [9.85, 9.363, 17.435], [7.962, 6.841, 18.679], [9.599, 4.08, 17.462], [8.039, 7.934, 22.351], [9.476, 2.849, 18.935], [6.285, 5.268, 21.25], [2.785, 5.269, 21.256], [4.523, 6.641, 18.591], [6.36, 7.729, 15.543], [1.037, 7.935, 22.356], [9.784, 1.389, 22.721], [4.778, 2.955, 15.625], [2.708, 5.558, 19.068], [6.368, 0.274, 19.142], [9.786, 5.271, 21.257], [8.04, 6.679, 20.768], [2.754, 9.282, 17.239], [1.035, 0.135, 17.053], [9.444, 8.847, 14.867], [8.037, 4.153, 20.964], [8.04, 9.402, 20.958], [0.994, 8.06, 17.064], [2.787, 6.64, 22.727], [2.808, 9.727, 15.235], [2.782, 1.386, 22.712], [1.036, 4.155, 20.969], [6.29, 6.638, 22.721], [4.604, 6.385, 15.256], [4.34, 7.774, 13.829], [4.532, 4.15, 20.958], [8.035, 2.682, 22.35], [9.784, 3.83, 22.783], [4.609, 1.327, 18.629], [2.707, 0.284, 19.09], [1.032, 6.682, 20.773], [3.043, 5.208, 15.06], [8.103, 2.881, 16.757], [2.118, 2.496, 14.081], [8.088, 5.505, 16.954], [8.049, 6.754, 15.188], [3.101, 2.365, 17.599], [4.3, 9.776, 13.916], [5.385, 5.508, 12.219], [0.015, 9.117, 13.215], [0.278, 0.726, 13.441], [9.779, 0.266, 19.016], [1.186, 1.67, 18.455]]}, "structure_after_r2SCAN": {"cell_angstrom": [10.5, 10.5, 28.0], "elements": "Si O O Si O O Si O O O O O O O O O O O Si Si O Si O O O O Si Si O O Si O O Si Si O Si O Si Si O O O O Si Si O O O O O O O Si Si O O O Si Si Si O O Si O O O Si O O O Si O O O O Hf O O O O Hf O O O O Hf O O O O O O Hf O Hf O O Hf O O O O Hf Hf Hf Hf Hf O Hf Hf Hf Hf O Hf Hf Hf O Hf O O O O Hf O Hf O O O O O O O O O O Hf O O Hf O Hf O O O O O O Po O Po O Po O O Po", "tags": "001001101000110110010000100110111011001001111000011011011100100101110101111211211112112222121222212212221121211121221122111221112212122211222112111111111111", "positions_angstrom": [[9.808, 4.388, 6.012], [6.827, 3.411, 7.806], [9.839, 7.107, 12.216], [0.954, 9.727, 6.46], [6.502, 7.398, 5.464], [4.868, 6.725, 9.924], [2.973, 4.482, 9.174], [2.878, 5.903, 8.368], [8.618, 7.51, 9.803], [0.759, 0.532, 5.474], [5.803, 4.938, 6.016], [9.678, 7.114, 7.468], [6.74, 4.908, 14.438], [4.244, 1.067, 11.538], [9.866, 4.404, 7.627], [3.074, 8.401, 9.111], [8.616, 1.8, 11.764], [4.779, 7.23, 7.301], [6.358, 0.833, 6.448], [8.367, 0.351, 11.115], [8.28, 4.0, 5.618], [10.03, 7.358, 5.905], [0.396, 3.266, 5.52], [7.738, 0.859, 7.347], [6.369, 4.412, 10.151], [0.888, 8.255, 5.779], [6.811, 3.658, 6.21], [9.993, 7.096, 10.623], [2.512, 9.75, 11.242], [4.859, 0.7, 7.164], [10.508, 4.343, 9.109], [2.88, 7.14, 11.462], [6.023, 2.781, 12.169], [3.263, 0.778, 7.598], [5.818, 3.394, 9.035], [3.323, 4.741, 10.747], [3.914, 7.117, 8.644], [10.159, 9.804, 7.482], [5.758, 1.503, 11.204], [6.037, 6.415, 6.659], [4.265, 3.652, 8.625], [0.039, 3.283, 12.631], [5.886, 1.91, 9.657], [1.539, 3.779, 9.001], [4.142, 6.07, 11.243], [0.844, 1.93, 6.325], [7.196, 6.24, 7.818], [6.655, 10.052, 5.467], [10.175, 5.834, 5.338], [1.681, 1.714, 11.34], [0.043, 5.75, 9.905], [2.39, 1.992, 6.888], [0.686, 8.201, 10.298], [2.849, 0.782, 10.774], [7.415, 8.677, 5.861], [9.006, 9.642, 11.943], [9.622, 3.398, 10.072], [3.088, 0.911, 9.198], [9.21, 0.554, 7.994], [8.287, 7.394, 8.236], [1.083, 2.012, 12.857], [6.299, 2.237, 5.603], [8.869, 8.301, 5.217], [2.272, 8.316, 10.515], [10.222, 1.77, 7.524], [8.102, 4.385, 12.073], [6.732, 0.21, 11.334], [6.481, 4.287, 11.769], [7.6, 8.695, 7.503], [8.921, 0.364, 9.58], [2.43, 9.941, 7.128], [9.247, 3.268, 11.643], [10.137, 5.166, 18.468], [6.132, 9.866, 14.667], [6.64, 5.21, 18.699], [6.558, 8.716, 22.286], [3.104, 3.196, 15.4], [6.462, 7.622, 17.973], [3.06, 8.719, 22.288], [4.836, 9.936, 16.902], [8.564, 7.632, 16.496], [6.496, 3.509, 16.12], [6.343, 2.312, 17.816], [4.805, 6.314, 20.283], [1.145, 3.345, 16.309], [5.178, 4.982, 16.599], [4.803, 2.316, 21.859], [10.056, 6.278, 22.244], [1.307, 9.038, 20.474], [3.056, 3.464, 22.297], [3.102, 7.736, 18.43], [6.554, 1.023, 22.23], [8.302, -0.304, 16.66], [3.057, -0.347, 20.754], [1.299, 1.068, 20.274], [6.559, -0.346, 20.757], [4.802, 1.063, 20.274], [4.302, 7.348, 16.238], [10.058, -0.342, 20.76], [10.058, 8.721, 22.292], [10.054, 7.709, 18.489], [4.808, 9.036, 20.468], [8.307, 1.067, 20.278], [4.808, 7.57, 21.864], [6.662, 9.032, 16.464], [8.207, 1.182, 18.051], [1.304, 2.316, 21.864], [1.416, 6.589, 18.272], [6.551, 3.464, 22.287], [10.112, 9.008, 16.92], [8.213, 6.487, 18.215], [9.872, 3.732, 17.012], [8.309, 7.57, 21.865], [9.812, 2.457, 18.45], [6.555, 4.904, 20.763], [3.055, 4.905, 20.77], [4.774, 6.307, 18.101], [6.637, 7.4, 15.037], [1.307, 7.572, 21.869], [10.055, 1.025, 22.235], [5.06, 2.627, 15.198], [2.973, 5.205, 18.569], [6.63, -0.094, 18.646], [10.057, 4.908, 20.771], [8.31, 6.316, 20.282], [3.005, 8.956, 16.755], [1.293, -0.208, 16.592], [9.76, 8.749, 14.716], [8.307, 3.79, 20.477], [8.311, 9.039, 20.472], [1.276, 7.696, 16.566], [3.057, 6.277, 22.24], [3.036, 9.432, 14.726], [3.053, 1.022, 22.225], [1.306, 3.791, 20.482], [6.56, 6.274, 22.235], [4.895, 6.078, 14.746], [4.611, 7.517, 13.321], [4.802, 3.787, 20.472], [8.305, 2.318, 21.864], [10.054, 3.467, 22.296], [4.849, 0.99, 18.162], [2.973, -0.072, 18.617], [1.303, 6.319, 20.286], [3.279, 4.978, 14.628], [8.372, 2.531, 16.324], [2.302, 2.344, 13.833], [8.357, 5.156, 16.487], [8.297, 6.382, 14.758], [3.38, 2.11, 17.251], [4.587, 9.503, 13.495], [5.34, 5.42, 12.229], [0.149, 9.162, 13.043], [0.296, 0.714, 13.393], [10.052, -0.078, 18.534], [1.412, 1.3, 18.027]]}, "run_times": ["melt and quench of 2 cells with the learned potential PET-MAD, 64 runs (156 atoms): 1,996 to 5,693 s each on 4 vCPUs (AMD EPYC, Intel Xeon).", "r²SCAN relaxation, 128 runs (156 atoms): 351 to 2,498 s each on 16 vCPUs (AMD EPYC, Intel Xeon).", "HSE06 single point, 4 runs (156 atoms): 860 to 1,402 s each on 16 vCPUs (AMD EPYC, Intel Xeon)."]}